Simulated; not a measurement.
{"formula": "La2NiSn3", "space_group": "Cm", "property": "orbital make-up of the electronic states", "method": {"name": "r²SCAN, with Löwdin's projections of the states", "program": "our DFT code", "known_error": "In our tests on 61 crystals, our DFT code and VASP agreed within 0.05 eV on a centre and 1 point on a share nine times in ten, but another choice of orbitals often changes a share by 10 to 60% of itself, and typically moves a centre by 0.1 eV, or by 0.3 for an early metal's d and 0.7 for a metal's p."}, "notes": ["Our DFT code projects the states on free atoms' orbitals, made orthogonal by Löwdin's method, and our own script averages over energy, so counts and shares are approximate.", "A shell's centre is the mean energy of the middle 80% of its filled states, over all its element's atoms, and its marks are the means around their 10% and 90% points. Its count includes its share of the bonds, so a formally empty shell has one too.", "Energies are from the Fermi level, and states are counted down to −12 eV, or −17 for La 5d, Sn 5s and Sn 5p. A shell may have gaps between its marks, so its centre is a mean and needn't be a level. Weight in a distant band can pull a mark far out, and the centre too.", "Densities of states are of both spins, and are converged to about 5%, except beside narrow peaks and in dips. Those at the Fermi level are averaged over about 0.1 eV, so beside a steep edge they take in its tail.", "The rest of the states lies in shells that aren't named, such as most elements' outer s, or in no orbital, as between the atoms. Most metals' empty p shells aren't projected on, so their neighbours' counts and shares take in part of that weight.", "The d shell of La is wide enough to take in part of the neighbours' states, so its weight in the filled states and at the Fermi level can be too high.", "The f shell of La is empty in the free atom, so its count is mixed in from other states, and its weight in the filled states and at the Fermi level depends much on the projection.", "These states are calculated without spin–orbit coupling, which would split Sn 5p."], "structure": {"cell": {"a": 11.589, "b": 4.604, "c": 7.624, "beta": 130.22}, "sites": [["La", "2a", 0, 0, 0], ["La", "2a", 0.1235, 0, 0.6627], ["Ni", "2a", 0.3823, 0, 0.2239], ["Sn", "2a", 0.3732, 0, 0.5572], ["Sn", "2a", 0.6596, 0, 0.4064], ["Sn", "2a", 0.7612, 0, 0.0997]], "relaxed_in": "r²SCAN", "starting_structure": "a calculated one from the Alexandria database"}, "values": {"filled_shells": {"La 5d": {"electrons_per_atom": 2.3, "centre_eV": -2.1, "lower_mark_eV": -6.7, "upper_mark_eV": -0.3}, "La 4f": {"electrons_per_atom": 0.2, "centre_eV": -1.46, "lower_mark_eV": -4.5, "upper_mark_eV": -0.2}, "Ni 3d": {"electrons_per_atom": 8.9, "centre_eV": -1.76, "lower_mark_eV": -2.7, "upper_mark_eV": -0.9}, "Sn 5s": {"electrons_per_atom": 1.4, "centre_eV": -7.47, "lower_mark_eV": -9.3, "upper_mark_eV": -3.9}, "Sn 5p": {"electrons_per_atom": 2.7, "centre_eV": -2.55, "lower_mark_eV": -5.5, "upper_mark_eV": -0.7}}, "states_at_the_fermi_level_per_eV_per_atom": 0.43, "mean_states_per_eV_per_atom_in_ranges_from_the_fermi_level": {"−1.5 to 0 eV": 0.85, "−0.3 to 0 eV": 0.48, "0 to 0.3 eV": 0.64, "0 to 1.5 eV": 0.76}, "shares_at_the_fermi_level_percent": {"La 5d": 45, "Sn 5p": 28, "Ni 3d": 13, "La 4f": 6, "Sn 5s": 3, "the rest": 6}, "states_at_the_fermi_level_per_eV_per_atom_of_its_element": {"La 5d": 0.58, "La 4f": 0.072, "Ni 3d": 0.33, "Sn 5s": 0.024, "Sn 5p": 0.24}}, "ground_state": {"method": "r²SCAN", "program": "our DFT code", "energy_above_hull_meV_per_atom": 107, "magnetic_order": "none"}, "notes_on_the_results": {"notes": ["Within 1.5 eV of the Fermi level the density of states, per eV and atom and averaged over about 0.1 eV, is highest (1.64) at −1.45 eV. It stays above half of that from −2.58 to −1.18 eV, which reaches beyond those 1.5 eV. Within 1.5 eV of the Fermi level it is lowest (0.34) at +0.55 eV."]}, "run_times": {"this_property": ["Our DFT code, r²SCAN single point with density of states (6 atoms, 9×9×9 k-mesh, 16×16×16 k-mesh for the density of states): 2.9 min on 16 vCPUs (Intel Xeon)."]}}